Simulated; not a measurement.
{"formula": "Ca3Au5Zn6", "space_group": "Pmmn", "property": "Bader charges", "method": {"name": "r²SCAN, with Bader's analysis of the density", "program": "our DFT code", "known_error": "In our tests on over 100 crystals, our DFT code's and VASP's mean charges of an element differed by 0.01 e in the median, and by about 0.3 e at most, in perchlorates, where our DFT code's match a calculation with all the electrons."}, "notes": ["Sites are numbered by element in the order of the structure's list, and are given only where an element's atoms differ by 0.05 e or more.", "A Bader charge is not an oxidation state: in a salt it's usually smaller, and in an alloy it also counts how the atoms share the space.", "Our own script averages the atoms' charges, and gives any maximum of the density on a bond between two like atoms of a non-metal or metalloid to those atoms.", "Electrons between the atoms, as in an electride, count as an atom's unless the density has a maximum there.", "The values leave out spin–orbit coupling."], "values": {"mean_charges_e": {"Ca": 1.44, "Au": -1.11, "Zn": 0.21}, "charges_of_unlike_sites_e": {"Au1": -0.94, "Au2": -1.02, "Au3": -1.29}, "mean_basin_volumes_Å3": {"Ca": 13.7, "Au": 26.7, "Zn": 15.8}}, "structure": {"origin_choice": 2, "cell": {"a": 4.391, "b": 12.919, "c": 9.491}, "sites": [["Ca", "2a", 0.25, 0.25, 0.2451], ["Ca", "4e", 0.25, 0.56, 0.2486], ["Au", "2a", 0.25, 0.25, 0.7037], ["Au", "4e", 0.25, 0.1313, 0.9644], ["Au", "4e", 0.25, 0.5881, 0.6332], ["Zn", "2b", 0.25, 0.75, 0.0422], ["Zn", "2b", 0.25, 0.75, 0.4664], ["Zn", "4e", 0.25, 0.1006, 0.5166], ["Zn", "4e", 0.25, 0.5697, 0.9084]], "relaxed_in": "r²SCAN", "starting_structure": "a calculated one from the Alexandria database"}, "ground_state": {"method": "r²SCAN", "program": "our DFT code", "energy_above_hull_meV_per_atom": 0, "magnetic_order": "none"}, "run_times": {"this_property": ["Our DFT code, r²SCAN single point with Bader charges (28 atoms, 162 k-points): 46 s on 16 vCPUs (Intel Xeon)."]}}